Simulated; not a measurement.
{"kind": "a ferroelectric domain wall's energy and its barrier to moving", "material": "GaN", "phase": "wurtzite (P6₃mc), whose non-polar parent has flat hexagonal layers. That phase is assumed, and needn't be the stable one, nor switch in practice", "condition": "a bulk crystal strained across its polar axis, by +4% in both directions, with c relaxed, as in a film", "wall": "180° wall on (21-30), an IDB* with a kink every 2½ cells, whose step moves those kinks", "method": "Plane-wave PAW DFT at 0 K, with no applied field and no zero-point energy, in our DFT code, whose builds are named with the runs below. The main method is r²SCAN+rVV10, on whose forces the structures were relaxed. The periodic cell has 108 sites and two walls, and is 29 Å long. Its first two vectors are the single domain's, and its third was free, under that domain's own stress, so that the energies are enthalpies. The two domains were joined at a plane and relaxed, from 3 starts. The learned potential PET-MAD then relaxed 15 shaken or shifted copies of one wall, and found no other low form that passed our tests. The step is a climbing elastic band of 7 images, on which one wall moves by 1.08 Å to its next like place, everywhere at once. PET-MAD relaxed 4 starting paths, and DFT 1 of them, with steps that the potential proposed. All that was done again in r²SCAN and PBEsol, each from its own relaxed crystal. The values in LDA and HSE06 are single points on the main method's structures, stretched to each one's own lattice, which tend to agree better than separate relaxations would. Our DFT code's energies are on a 4×3×1 k-mesh through Γ, where the relaxations had it shifted, at a cutoff of 540 eV (510 in HSE06). Its search for lower electronic states was on for each of those points, which were closed shells, without spin. A real wall moves far more easily, by small nuclei and with the help of heat.", "numerical_checks": "In a few early wurtzites and PbTiO₃, VASP's wall energies and barriers on the same structures lay within 3% of these. In 19 walls a search three times as wide changed no energy by over 0.1%, and lowered no barrier by over 3.4 mJ/m² (7%). In short cells of 17 wurtzites and PbTiO₃ the RPA's wall energies lay 3 to 14% over r²SCAN's, and its barriers within 9%. In AgI, CuI and CuBr its energies were 25 to 290% higher, and its barriers up to 41%. In nine fluorites its energies lay within 3%, but for the Pbca wall's, which were about 10 mJ/m² (35 to 71%) lower, and its barriers were up to 54% higher. In longer cells GaN's values moved by under 1%, and the energy and barrier of PbTiO₃'s 90° wall by 1.5 and 11%.", "series": ["The 180° wall on (21-30), an IDB* with a kink every 2½ cells, whose step moves those kinks, in bulk GaN that is strained across its polar axis, changing the biaxial strain"], "lab_check": "No measured barrier or binding energy was found, nor any directly measured wall energy, so those are unchecked. The main method met five of six marks on walls' structure and gap, which were set beforehand. At GaN's (10-10) wall one domain's Ga layers lie 7.5 pm along c from the other's N layers, against a measured 8 ± 1 (7% less), and the wall expands by 4.7 pm, against 0 ± 4, which is the miss (1.7% of the planes' spacing; Labat et al., doi:10.1021/acsnano.5b03857). That plane is lower than (11-20), as is seen. The gap there is unchanged within 0.4%, where luminescence suggests a fall of 0.55% (arXiv:1607.04036). That met its mark only barely, so small changes of a gap shouldn't be trusted. In GaN with 31% Sc, the steps between facing columns are 2% larger for the metals, and 15% smaller for N, than those imaged in a film that its authors modelled at that share (arXiv:2312.08645).", "wall_energy_mJ_per_m2": {"r²SCAN+rVV10": 303.1, "r²SCAN": 286.2, "PBEsol": 281.0, "LDA": 306.1, "HSE06": 277.4}, "barrier_to_one_step_mJ_per_m2": {"r²SCAN+rVV10": 157.6, "r²SCAN": 158.8, "PBEsol": 150.4, "LDA": 158.8, "HSE06": 159.0}, "agreement": "The methods agree on the sign of the wall's energy, and span 9% of the largest value. The methods agree on the sign of the barrier, and span 5% of the largest value.", "frame": "The wall lies in the xy plane, with the domain A above it and B below, and a step moves it upwards, so that B grows. From the non-polar parent, A's cations are shifted against its anions towards +x, and B's towards −x, and at a 90° wall both towards +z as well. A row is a line of atoms along x.", "in_r²SCAN+rVV10": {"single_domain": {"lattice_Å": {"a": 3.304, "c": 5.074}, "tensile_stress_GPa": {"a": 15.5, "c": 0.0}, "change_of_polarisation_as_the_wall_passes_by_Berry_phases_µC_per_cm2": 240.5}, "expansion_across_the_wall_pm": 6, "offset_of_A's_cation_lattice_from_B's_along_x_and_y_pm": [66, 0], "rows_across_the_wall": {"columns": "element, height above the wall (Å), shift along x (Å) from the middle of its three anions in the basal plane and the two along c", "rows": ["Ga -6.8 -0.579", "Ga -6.1 -0.579", "Ga -5.8 -0.579", "Ga -5.0 -0.578", "Ga -4.7 -0.581", "Ga -4.0 -0.580", "Ga -3.6 -0.582", "Ga -2.9 -0.578", "Ga -2.5 -0.580", "Ga -1.8 -0.577", "Ga -1.4 -0.461", "Ga -0.7 -0.458", "Ga -0.4 -0.459", "Ga 0.4 0.459", "Ga 0.7 0.458", "Ga 1.4 0.461", "Ga 1.8 0.577", "Ga 2.5 0.580", "Ga 2.9 0.578", "Ga 3.6 0.582", "Ga 4.0 0.580", "Ga 4.7 0.581", "Ga 5.0 0.578", "Ga 5.8 0.579", "Ga 6.1 0.579", "Ga 6.8 0.579", "Ga 7.2 0.579"]}, "bonds_and_charges": {"about": "An ion's neighbours are the counter-ions within 1.27 times the mean of its three shortest bonds.", "in_a_domain": {"Ga": {"ions_by_number_of_neighbours": {"4": 2}, "shortest_mean_longest_bond_Å": [1.958, 1.985, 1.994], "least_and_most_Bader_charge": [1.65, 1.65]}, "N": {"least_and_most_Bader_charge": [-1.65, -1.65]}}, "within_2.9_Å_of_the_wall": {"Ga": {"ions_by_number_of_neighbours": {"4": 12}, "shortest_mean_longest_bond_Å": [1.953, 1.982, 2.009], "least_and_most_Bader_charge": [1.65, 1.66]}, "N": {"least_and_most_Bader_charge": [-1.66, -1.65]}}, "the_same_at_the_top_of_the_step": {"Ga": {"ions_by_number_of_neighbours": {"4": 11}, "shortest_mean_longest_bond_Å": [1.943, 1.99, 2.42], "least_and_most_Bader_charge": [1.63, 1.67]}, "N": {"least_and_most_Bader_charge": [-1.68, -1.65]}}}, "step": {"wall's_area_in_the_cell_Å2": 44.4, "images'_energies_meV": [0, 221, 436, 363, 436, 288, 76, 1, 0], "share_of_the_step's_dipole_by_formal_charges": [0.0, 0.15, 0.33, 0.53, 0.67, 0.82, 0.93, 0.99, 1.0], "furthest_move": "Ga, by 0.63 Å", "order": "The cell's 2 moving rows go one after another.", "field_that_would_tilt_every_image_below_the_start_to_first_order_MV_per_cm": 21.0}}, "in_r²SCAN": {"lattice_Å": {"a": 3.311, "c": 5.087}, "tensile_stress_GPa": {"a": 15.3, "c": 0.0}, "change_of_polarisation_as_the_wall_passes_by_Berry_phases_µC_per_cm2": 240.2}, "in_PBEsol": {"lattice_Å": {"a": 3.31, "c": 5.086}, "tensile_stress_GPa": {"a": 14.5, "c": 0.0}, "change_of_polarisation_as_the_wall_passes_by_Berry_phases_µC_per_cm2": 240.2}, "band_edges": {"about": "On the k-mesh, with the potentials lined up in the middles of the domains.", "r²SCAN+rVV10": {"gap_of_a_single_domain_eV": 1.835, "gap_of_the_cell_with_walls_eV": 1.809, "shifts_of_its_valence_and_conduction_edges_eV": [0.03, 0.0]}, "HSE06": {"gap_of_a_single_domain_eV": 2.652, "gap_of_the_cell_with_walls_eV": 2.627, "shifts_of_its_valence_and_conduction_edges_eV": [0.03, 0.0]}}, "structure_in_r²SCAN+rVV10": {"about": "The atoms within 5.5 Å of the plane where the domains were joined, in Å.", "cell": [[5.074, 0.0, 0.0], [0.0, 8.742, 0.0], [0.0, 3.126, 29.314]], "atoms": ["Ga -0.256 -0.001 -5.072", "N 2.860 -0.001 -5.074", "Ga 2.279 1.872 -4.717", "N 0.322 1.873 -4.713", "Ga -0.257 5.620 -3.994", "N 2.860 5.616 -3.993", "Ga 2.278 7.487 -3.638", "N 0.322 7.491 -3.631", "Ga -0.256 2.495 -2.904", "N 2.863 2.500 -2.913", "Ga 2.279 4.368 -2.546", "N 0.325 4.367 -2.552", "Ga -0.256 8.123 -1.821", "N 2.865 8.114 -1.833", "Ga 2.299 1.236 -1.501", "N 0.311 1.242 -1.487", "Ga -0.237 5.027 -0.769", "N 2.851 5.007 -0.764", "Ga 2.300 6.853 -0.411", "N 0.314 6.871 -0.400", "Ga 0.387 1.888 0.414", "N 2.373 1.870 0.403", "Ga 2.925 3.714 0.771", "N -0.164 3.734 0.767", "Ga 0.388 7.506 1.504", "N 2.376 7.500 1.490", "Ga 2.943 0.618 1.823", "N -0.178 0.627 1.835", "Ga 0.408 4.373 2.549", "N 2.362 4.374 2.554", "Ga 2.943 6.246 2.907", "N -0.175 6.241 2.916", "Ga 0.409 1.254 3.640", "N 2.365 1.250 3.634", "Ga 2.944 3.121 3.997", "N -0.173 3.125 3.996", "Ga 0.408 6.869 4.720", "N 2.365 6.868 4.716", "Ga 2.943 8.742 5.074", "N -0.173 8.742 5.076"]}, "run_times": ["r²SCAN+rVV10 relaxation of the unit cell in our DFT code, with starts or steps proposed by the learned potential PET-MAD, and its Berry phases, 2 runs (4 atoms): 25 to 30 s each on 8 vCPUs (AMD EPYC).", "r²SCAN+rVV10 relaxations and elastic bands of a clean wall in our DFT code, with starts or steps proposed by the learned potential PET-MAD (108 atoms): 1,417 s on 8 vCPUs (AMD EPYC).", "r²SCAN+rVV10 single points in our DFT code, with a search for lower electronic states (108 atoms): 171 s on 8 vCPUs (AMD EPYC).", "LDA relaxation of the unit cell in our DFT code, with starts or steps proposed by the learned potential PET-MAD, and its Berry phases, 2 runs (4 atoms): 28 to 38 s each on 8 vCPUs (AMD EPYC).", "LDA single points in our DFT code, with a search for lower electronic states (108 atoms): 115 s on 8 vCPUs (AMD EPYC).", "HSE06 relaxation of the unit cell in our DFT code, with starts or steps proposed by the learned potential PET-MAD, 2 runs (4 atoms): 28 to 33 s each on 8 vCPUs (AMD EPYC).", "HSE06 single points in our DFT code, with a search for lower electronic states (108 atoms): 58 s on one H200.", "r²SCAN relaxation of the unit cell in our DFT code, with starts or steps proposed by the learned potential PET-MAD, and its Berry phases, 2 runs (4 atoms): 25 to 35 s each on 8 vCPUs (AMD EPYC).", "r²SCAN relaxations and elastic bands of a clean wall in our DFT code, with starts or steps proposed by the learned potential PET-MAD (108 atoms): 1,414 s on 8 vCPUs (AMD EPYC).", "r²SCAN single points in our DFT code, with a search for lower electronic states (108 atoms): 152 s on 8 vCPUs (AMD EPYC).", "PBEsol relaxation of the unit cell in our DFT code, with starts or steps proposed by the learned potential PET-MAD, and its Berry phases, 2 runs (4 atoms): 22 to 30 s each on 8 vCPUs (AMD EPYC).", "PBEsol relaxations and elastic bands of a clean wall in our DFT code, with starts or steps proposed by the learned potential PET-MAD (108 atoms): 1,564 s on 8 vCPUs (AMD EPYC).", "PBEsol single points in our DFT code, with a search for lower electronic states (108 atoms): 122 s on 8 vCPUs (AMD EPYC)."]}